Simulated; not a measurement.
{"formula": "K2BaCr2O8", "space_group": "R-3m", "property": "electronic permittivity and Born charges", "method": {"name": "HSE06 perturbation theory, with the ions held, on the structure from r²SCAN", "program": "dft", "known_error": "In our tests of HSE06 on 19 crystals without moments, the electronic permittivity was typically 2% from the measured one, and at worst 35% too low."}, "notes": ["The indices and the reflectance, at normal incidence, hold well below the gap and above the vibrations, and the polarisability is by Clausius and Mossotti's relation. A single permittivity is a mean over directions, and the single index and the reflectance follow from the mean electronic permittivity. The principal indices are listed lowest first, and the birefringence is their spread.", "Tensors have x along a and y in the plane of a and b, and a Born tensor is that of the atom at its site's listed position, with a row for each direction of the field. An element's sites are numbered in the structure's order.", "The structure's stability wasn't tested in HSE06.", "The remaining notes are on the crystal's structure and ground state.", "In a chromate or an alkali metal's vanadate, the gap in r²SCAN can be too wide, as four were by 15 to 23% in our tests."], "structure": {"cell": {"a": 5.698, "c": 21.536}, "sites": [["K", "6c", 0, 0, 0.2011], ["Ba", "3a", 0, 0, 0], ["Cr", "6c", 0, 0, 0.4062], ["O", "6c", 0, 0, 0.33], ["O", "18h", 0.157, 0.843, 0.5688]], "relaxed_in": "r²SCAN", "starting_structure": "a calculated one from the Materials Cloud three-dimensional crystals database, as copied in the data set Massive Atomic Diversity"}, "values": {"electronic_permittivity": 2.99, "refractive_index": 1.73, "principal_refractive_indices": [1.682, 1.752, 1.752], "birefringence": 0.07, "reflectance_below_the_gap": 0.071, "electronic_polarisability_Å3_per_formula_unit": 19.2, "electronic_permittivity_tensor": [[3.07, 0, 0], [0, 3.07, 0], [0, 0, 2.83]], "born_charges_e": [{"site": "K", "mean": 1.37, "tensor": [[1.28, 0, 0], [0, 1.28, 0], [0, 0, 1.55]]}, {"site": "Ba", "mean": 2.73, "tensor": [[3.05, 0, 0], [0, 3.05, 0], [0, 0, 2.09]]}, {"site": "Cr", "mean": 3.04, "tensor": [[3.18, 0, 0], [0, 3.18, 0], [0, 0, 2.76]]}, {"site": "O1", "mean": -1.25, "tensor": [[-0.73, 0, 0], [0, -0.73, 0], [0, 0, -2.28]]}, {"site": "O2", "mean": -1.51, "tensor": [[-2.28, 0.92, 0.35], [0.92, -1.22, -0.2], [0.37, -0.21, -1.02]]}]}, "ground_state": {"method": "r²SCAN", "program": "dft", "energy_above_hull_meV_per_atom": 0, "magnetic_order": "none"}, "run_times": {"this_property": ["HSE06 single point (13 atoms, 16 k-points): 9 s on 16 vCPUs (Intel Xeon).", "HSE06 DFPT permittivity and Born charges with their ground state (13 atoms, 16 k-points, further k-points of its own for the field's response): 46 s on 16 vCPUs (Intel Xeon).", "Together these used 15 vCPU-minutes."]}}